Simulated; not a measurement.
{"material": "amorphous NbTaO₅ on Si", "family": "amorphous insulators on silicon, germanium and other cubic channels", "design": {"channel": "Si", "host": "Nb", "guest": "Ta", "share": 0.5, "nitrogen": 0}, "what": "one periodic stack of amorphous NbTaO₅ and Si(001), with two interfaces", "formula": "Nb16Ta16O96Si88", "method": "A stack is periodic, with two abrupt interfaces on Si(001), and has no native oxide, interlayer, hydrogen or fixed charge. The insulator has just enough extra anions to take the electrons of the faces' cut bonds. The insulator was melted and quenched between the faces by the learned potential PET-MAD, with every mass set to 25 u, under restraints that keep the channel whole, its back bonds free of anions, the anions apart and the film unpolarised. Then r²SCAN relaxed it for up to about eight steps at one k-point, with the channel's inner planes held, and lined up the two sides by the potentials at their atoms. The insulator's edges are medians over 6 cells of the glass alone, which PET-MAD quenched and r²SCAN relaxed. They are from PBE0 with 1/ε∞ of exact exchange, in one snapshot of PET-MAD's zero-point and 300 K vibrations. The channel's edges are HSE06's at r²SCAN's lattice, with the valence edge raised as spin–orbit coupling raises r²SCAN's. The code is our DFT code, but for the channel's lattice and spin–orbit shift and the glass's ε∞, which are VASP's.", "check_against_measurements": {"summary": "This method failed its check, against internal photoemission from one group on 12 channels and photoemission from seven groups on silicon. Between channels, a change in the insulator's conduction edge over the channel's valence edge was 0.68 eV off (root mean square), where 0.5 was allowed and predicting no change gives 0.70. A change of insulator was 0.69 eV off for electrons, against 0.64, and 0.87 for holes, against 0.92. Without silica, both were about twice as far off as predicting no change. Against internal photoemission, the conduction edges of insulators other than silica lay 0.5 eV too low on silicon, on average, and 0.5 eV too high on germanium. Barriers for holes were 0.7 eV too high on average, and Al₂O₃'s and HfO₂'s on silicon 0.9 to 2.3 eV too high. Nine of the alloy channels weren't compared, SiGe among them. The channel's gap, which the barrier for electrons subtracts, is unchecked, as are the density, the permittivity and the bonds.", "properties": {}}, "caveats": ["The potential feels no long-range field, and it sets where the ions near the interface end up, and so the interface's dipole. Melting eight pairs again in r²SCAN moved their mean barriers by up to 0.7 eV, and the standard errors leave that out.", "A stack has a gap if r²SCAN gives it over 0.3 eV at its one k-point. The others are averaged in, and the mean is unsound if they are the majority.", "By our own rule, a cell is partly crystallised if its cations' strongest Bragg peak is over half a perfect crystal's. Glassy ones have 0.15 to 0.4 of it, and some lie between.", "The hybrid's gaps of these glasses can miss those of real films by about 2 eV either way. Silica's is 9.9 eV against a measured 8.9 (Afanas'ev and Stesmans, 2000)."], "against_photoemission": "This very pair wasn't compared. In the check's Ta₂O₅ on Si, the barrier for holes is 0.53 eV above one group's measured value. This design may miss by another amount.", "this_stack": {"electron_barrier_ev": 0.031, "hole_barrier_ev": 3.94, "r2scan_gap_at_one_k_point_ev": 0.04}, "mean_of_all_stacks": {"electron_barrier_ev": 0.325, "hole_barrier_ev": 3.646, "percent_with_a_gap": 60.0}, "partly_crystallised": false, "strongest_bragg_peak_of_the_cations": 0.279, "mean_atom_of_the_channel_faces": {"bonds_to_insulator_anions": 2.062, "bonds_to_insulator_cations": 0.0, "bonds_along_the_face": 0.0, "share_with_under_four_bonds": 0.0}, "largest_force_left_ev_angstrom": 0.347, "quench_ps": 14.4, "structure_from_learned_potential": {"lattice_angstrom": [[10.88, 0.0, 0.0], [0.0, 10.88, 0.0], [0.0, 0.0, 32.947]], "sites_fractional": [["Si", 0.0246, 0.0489, 0.4148], ["Si", 0.2495, 0.2305, 0.4079], ["Si", 0.0512, 0.521, 0.4189], ["Si", 0.2371, 0.7649, 0.4191], ["Si", 0.4655, 0.9653, 0.415], ["Si", 0.7185, 0.294, 0.4205], ["Si", 0.5239, 0.5413, 0.4107], ["Si", 0.742, 0.7393, 0.4064], ["Si", 0.1376, 0.3805, 0.3721], ["Si", 0.3799, 0.1131, 0.3686], ["Si", 0.1176, 0.8853, 0.3742], ["Si", 0.3666, 0.6395, 0.3735], ["Si", 0.6191, 0.3935, 0.3677], ["Si", 0.8679, 0.1554, 0.3791], ["Si", 0.6272, 0.8865, 0.3722], ["Si", 0.8898, 0.6174, 0.3744], ["Si", 0.0008, 0.2576, 0.3325], ["Si", 0.2463, 0.9965, 0.3294], ["Si", 0.0011, 0.7525, 0.3319], ["Si", 0.2575, 0.5058, 0.3305], ["Si", 0.5011, 0.2511, 0.3303], ["Si", 0.756, 0.0145, 0.3335], ["Si", 0.5015, 0.7546, 0.3313], ["Si", 0.7586, 0.5052, 0.3297], ["Si", 0.125, 0.125, 0.2889], ["Si", 0.375, 0.375, 0.2889], ["Si", 0.125, 0.625, 0.2889], ["Si", 0.375, 0.875, 0.2889], ["Si", 0.625, 0.125, 0.2889], ["Si", 0.875, 0.375, 0.2889], ["Si", 0.625, 0.625, 0.2889], ["Si", 0.875, 0.875, 0.2889], ["Si", 0.0, 0.0, 0.2477], ["Si", 0.25, 0.25, 0.2477], ["Si", 0.0, 0.5, 0.2477], ["Si", 0.25, 0.75, 0.2477], ["Si", 0.5, 0.0, 0.2477], ["Si", 0.75, 0.25, 0.2477], ["Si", 0.5, 0.5, 0.2477], ["Si", 0.75, 0.75, 0.2477], ["Si", 0.125, 0.375, 0.2064], ["Si", 0.375, 0.125, 0.2064], ["Si", 0.125, 0.875, 0.2064], ["Si", 0.375, 0.625, 0.2064], ["Si", 0.625, 0.375, 0.2064], ["Si", 0.875, 0.125, 0.2064], ["Si", 0.625, 0.875, 0.2064], ["Si", 0.875, 0.625, 0.2064], ["Si", 0.0, 0.25, 0.1651], ["Si", 0.25, 0.0, 0.1651], ["Si", 0.0, 0.75, 0.1651], ["Si", 0.25, 0.5, 0.1651], ["Si", 0.5, 0.25, 0.1651], ["Si", 0.75, 0.0, 0.1651], ["Si", 0.5, 0.75, 0.1651], ["Si", 0.75, 0.5, 0.1651], ["Si", 0.125, 0.125, 0.1238], ["Si", 0.375, 0.375, 0.1238], ["Si", 0.125, 0.625, 0.1238], ["Si", 0.375, 0.875, 0.1238], ["Si", 0.625, 0.125, 0.1238], ["Si", 0.875, 0.375, 0.1238], ["Si", 0.625, 0.625, 0.1238], ["Si", 0.875, 0.875, 0.1238], ["Si", 0.0017, 0.9959, 0.0814], ["Si", 0.2512, 0.2497, 0.0817], ["Si", 0.0032, 0.497, 0.0824], ["Si", 0.2468, 0.7524, 0.0815], ["Si", 0.4984, 0.0024, 0.0802], ["Si", 0.7538, 0.2447, 0.0818], ["Si", 0.4983, 0.5019, 0.0858], ["Si", 0.7454, 0.7558, 0.0851], ["Si", 0.1325, 0.3794, 0.0392], ["Si", 0.3689, 0.1229, 0.0373], ["Si", 0.1143, 0.8617, 0.0372], ["Si", 0.3816, 0.629, 0.0443], ["Si", 0.6192, 0.3739, 0.0469], ["Si", 0.8834, 0.1246, 0.0384], ["Si", 0.632, 0.8791, 0.0405], ["Si", 0.8646, 0.6223, 0.0481], ["Si", 0.0253, 0.2392, 0.9973], ["Si", 0.2133, 0.0159, 0.9983], ["Si", 0.9621, 0.7358, 0.9987], ["Si", 0.2857, 0.4901, 0.0009], ["Si", 0.4824, 0.2792, 0.0031], ["Si", 0.788, 0.9683, 0.999], ["Si", 0.5265, 0.7291, 0.0031], ["Si", 0.7217, 0.5182, 0.0084], ["O", 0.6124, 0.4914, 0.8196], ["O", 0.3595, 0.1522, 0.52], ["O", 0.1488, 0.7837, 0.6645], ["O", 0.2037, 0.814, 0.4663], ["Nb", 0.8334, 0.7649, 0.5034], ["O", 0.3312, 0.212, 0.7534], ["O", 0.945, 0.959, 0.6455], ["O", 0.418, 0.3773, 0.5898], ["Nb", 0.2183, 0.6065, 0.9048], ["O", 0.4777, 0.0259, 0.4608], ["O", 0.7253, 0.4572, 0.7042], ["O", 0.5324, 0.1307, 0.7945], ["O", 0.571, 0.2428, 0.9646], ["O", 0.8235, 0.6996, 0.5627], ["Ta", 0.0408, 0.3551, 0.5126], ["O", 0.7034, 0.726, 0.8086], ["O", 0.2546, 0.5675, 0.9598], ["Ta", 0.3287, 0.5059, 0.5496], ["Ta", 0.247, 0.2499, 0.7993], ["Nb", 0.7432, 0.5876, 0.8526], ["Ta", 0.8364, 0.5486, 0.5845], ["O", 0.4282, 0.9415, 0.6498], ["Nb", 0.5959, 0.0948, 0.9342], ["O", 0.179, 0.5637, 0.6781], ["Ta", 0.3878, 0.8924, 0.9243], ["O", 0.124, 0.759, 0.5799], ["O", 0.7343, 0.5684, 0.6325], ["O", 0.3234, 0.7534, 0.9], ["O", 0.1011, 0.1874, 0.5336], ["O", 0.0896, 0.7504, 0.9024], ["O", 0.0781, 0.3312, 0.7935], ["O", 0.4397, 0.0696, 0.7076], ["O", 0.5154, 0.9139, 0.8184], ["Nb", 0.8296, 0.0624, 0.623], ["O", 0.5465, 0.9493, 0.8967], ["Ta", 0.473, 0.1995, 0.4742], ["O", 0.6192, 0.7777, 0.6704], ["O", 0.2527, 0.9414, 0.9577], ["O", 0.9626, 0.7593, 0.7086], ["Ta", 0.471, 0.0581, 0.8505], ["O", 0.6092, 0.6218, 0.7393], ["O", 0.9621, 0.9015, 0.8216], ["Nb", 0.2395, 0.0714, 0.5478], ["O", 0.3077, 0.4195, 0.7993], ["O", 0.1184, 0.1266, 0.9846], ["Nb", 0.9449, 0.0676, 0.5146], ["O", 0.4426, 0.6757, 0.8022], ["O", 0.902, 0.666, 0.8457], ["O", 0.3454, 0.2573, 0.6645], ["O", 0.4979, 0.3775, 0.7455], ["O", 0.214, 0.3987, 0.5252], ["O", 0.6645, 0.6609, 0.8899], ["O", 0.6066, 0.2038, 0.4354], ["O", 0.8699, 0.099, 0.5711], ["Ta", 0.7467, 0.281, 0.6961], ["O", 0.3816, 0.381, 0.9877], ["Ta", 0.1367, 0.6539, 0.6241], ["O", 0.1438, 0.6138, 0.839], ["O", 0.835, 0.4689, 0.8885], ["O", 0.1393, 0.1432, 0.4271], ["Nb", 0.6346, 0.6108, 0.6778], ["Nb", 0.3009, 0.5804, 0.8135], ["O", 0.808, 0.7945, 0.4471], ["O", 0.6041, 0.309, 0.6552], ["O", 0.3397, 0.274, 0.446], ["O", 0.677, 0.9946, 0.636], ["Nb", 0.3164, 0.0788, 0.6597], ["O", 0.8189, 0.4568, 0.7884], ["O", 0.6303, 0.6456, 0.4171], ["O", 0.7236, 0.4558, 0.5537], ["Nb", 0.4525, 0.3759, 0.6428], ["O", 0.9778, 0.0033, 0.7394], ["Ta", 0.5665, 0.7856, 0.7853], ["O", 0.2623, 0.6471, 0.5249], ["Nb", 0.1289, 0.6684, 0.7186], ["Nb", 0.0301, 0.9104, 0.6954], ["O", 0.2382, 0.6326, 0.7604], ["Ta", 0.1686, 0.7955, 0.5214], ["O", 0.8771, 0.8542, 0.9847], ["O", 0.7414, 0.3898, 0.4587], ["O", 0.9712, 0.0174, 0.4602], ["O", 0.837, 0.2105, 0.6506], ["O", 0.3699, 0.8531, 0.4186], ["O", 0.5741, 0.1677, 0.8809], ["O", 0.1805, 0.8353, 0.8176], ["O", 0.3342, 0.5329, 0.8712], ["O", 0.3514, 0.1975, 0.8395], ["O", 0.4699, 0.0291, 0.9626], ["O", 0.1496, 0.0989, 0.801], ["Ta", 0.6344, 0.4712, 0.5001], ["O", 0.2698, 0.0971, 0.6034], ["O", 0.5096, 0.4846, 0.4559], ["O", 0.0822, 0.9669, 0.5329], ["O", 0.3334, 0.9984, 0.8781], ["O", 0.7159, 0.6274, 0.4964], ["O", 0.9735, 0.6278, 0.9636], ["O", 0.9857, 0.5742, 0.6193], ["O", 0.6528, 0.1195, 0.7045], ["O", 0.4837, 0.5402, 0.6638], ["O", 0.8214, 0.9325, 0.518], ["Ta", 0.5716, 0.956, 0.6834], ["O", 0.965, 0.4478, 0.5512], ["O", 0.9117, 0.2982, 0.719], ["O", 0.5822, 0.8848, 0.7365], ["O", 0.0168, 0.5479, 0.7422], ["O", 0.2717, 0.564, 0.6015], ["O", 0.9812, 0.3144, 0.9567], ["O", 0.5615, 0.2991, 0.509], ["O", 0.7441, 0.0329, 0.9561], ["O", 0.0867, 0.4875, 0.9069], ["O", 0.9126, 0.2352, 0.4995], ["Nb", 0.6398, 0.4606, 0.7657], ["O", 0.2968, 0.9108, 0.54], ["Ta", 0.9334, 0.4727, 0.9347], ["Ta", 0.0886, 0.948, 0.7859], ["Ta", 0.0434, 0.7593, 0.8492], ["O", 0.9991, 0.7354, 0.5057], ["O", 0.6907, 0.2782, 0.7532], ["O", 0.4708, 0.7848, 0.9623], ["O", 0.1435, 0.6346, 0.426], ["Nb", 0.5156, 0.1951, 0.7455], ["O", 0.0303, 0.4462, 0.4632], ["Nb", 0.9581, 0.403, 0.7618], ["O", 0.4884, 0.5307, 0.5321], ["O", 0.1724, 0.0375, 0.6811], ["O", 0.6234, 0.6198, 0.9918], ["O", 0.7917, 0.4595, 0.9704], ["O", 0.1569, 0.8543, 0.7385]]}, "structure_after_r2scan": {"lattice_angstrom": [[10.88, 0.0, 0.0], [0.0, 10.88, 0.0], [0.0, 0.0, 32.947]], "sites_fractional": [["Si", 0.0266, 0.0366, 0.4133], ["Si", 0.2499, 0.2198, 0.4071], ["Si", 0.0497, 0.5073, 0.4163], ["Si", 0.2408, 0.7491, 0.4145], ["Si", 0.4691, 0.9539, 0.4114], ["Si", 0.7224, 0.2738, 0.4159], ["Si", 0.529, 0.5275, 0.4089], ["Si", 0.7415, 0.727, 0.4054], ["Si", 0.1391, 0.37, 0.3708], ["Si", 0.3814, 0.1069, 0.3677], ["Si", 0.1179, 0.8772, 0.3731], ["Si", 0.3707, 0.6259, 0.373], ["Si", 0.6237, 0.3846, 0.366], ["Si", 0.87, 0.143, 0.3779], ["Si", 0.631, 0.877, 0.3708], ["Si", 0.8893, 0.6081, 0.3737], ["Si", 0.9992, 0.2526, 0.3318], ["Si", 0.2444, 0.9933, 0.329], ["Si", 0.9981, 0.748, 0.3315], ["Si", 0.2547, 0.5009, 0.3298], ["Si", 0.4989, 0.248, 0.3295], ["Si", 0.7547, 0.009, 0.3324], ["Si", 0.5, 0.7497, 0.3309], ["Si", 0.7572, 0.5031, 0.3287], ["Si", 0.125, 0.125, 0.2889], ["Si", 0.375, 0.375, 0.2889], ["Si", 0.125, 0.625, 0.2889], ["Si", 0.375, 0.875, 0.2889], ["Si", 0.625, 0.125, 0.2889], ["Si", 0.875, 0.375, 0.2889], ["Si", 0.625, 0.625, 0.2889], ["Si", 0.875, 0.875, 0.2889], ["Si", 0.0, 0.0, 0.2477], ["Si", 0.25, 0.25, 0.2477], ["Si", 0.0, 0.5, 0.2477], ["Si", 0.25, 0.75, 0.2477], ["Si", 0.5, 0.0, 0.2477], ["Si", 0.75, 0.25, 0.2477], ["Si", 0.5, 0.5, 0.2477], ["Si", 0.75, 0.75, 0.2477], ["Si", 0.125, 0.375, 0.2064], ["Si", 0.375, 0.125, 0.2064], ["Si", 0.125, 0.875, 0.2064], ["Si", 0.375, 0.625, 0.2064], ["Si", 0.625, 0.375, 0.2064], ["Si", 0.875, 0.125, 0.2064], ["Si", 0.625, 0.875, 0.2064], ["Si", 0.875, 0.625, 0.2064], ["Si", 0.0, 0.25, 0.1651], ["Si", 0.25, 0.0, 0.1651], ["Si", 0.0, 0.75, 0.1651], ["Si", 0.25, 0.5, 0.1651], ["Si", 0.5, 0.25, 0.1651], ["Si", 0.75, 0.0, 0.1651], ["Si", 0.5, 0.75, 0.1651], ["Si", 0.75, 0.5, 0.1651], ["Si", 0.125, 0.125, 0.1238], ["Si", 0.375, 0.375, 0.1238], ["Si", 0.125, 0.625, 0.1238], ["Si", 0.375, 0.875, 0.1238], ["Si", 0.625, 0.125, 0.1238], ["Si", 0.875, 0.375, 0.1238], ["Si", 0.625, 0.625, 0.1238], ["Si", 0.875, 0.875, 0.1238], ["Si", 0.9976, 0.9989, 0.0807], ["Si", 0.251, 0.2494, 0.0821], ["Si", 0.0006, 0.4994, 0.0831], ["Si", 0.2443, 0.7544, 0.0814], ["Si", 0.497, 0.0041, 0.0807], ["Si", 0.7517, 0.2465, 0.0816], ["Si", 0.4964, 0.5033, 0.0855], ["Si", 0.7454, 0.7571, 0.0855], ["Si", 0.1277, 0.3787, 0.0412], ["Si", 0.3687, 0.1244, 0.0372], ["Si", 0.1104, 0.8646, 0.0368], ["Si", 0.3776, 0.6303, 0.0437], ["Si", 0.6172, 0.375, 0.0462], ["Si", 0.878, 0.1279, 0.0367], ["Si", 0.6311, 0.8817, 0.0416], ["Si", 0.8649, 0.6254, 0.0479], ["Si", 0.0234, 0.2447, 0.9973], ["Si", 0.2087, 0.0224, 0.9997], ["Si", 0.9572, 0.7396, 0.9977], ["Si", 0.2791, 0.484, 0.0037], ["Si", 0.48, 0.2815, 0.0023], ["Si", 0.7811, 0.9702, 0.9978], ["Si", 0.5266, 0.7326, 0.005], ["Si", 0.7181, 0.5241, 0.0099], ["O", 0.6094, 0.4693, 0.8171], ["O", 0.3636, 0.121, 0.5154], ["O", 0.133, 0.7443, 0.6574], ["O", 0.2206, 0.7861, 0.4639], ["Nb", 0.8449, 0.7344, 0.5012], ["O", 0.3034, 0.2151, 0.7503], ["O", 0.9248, 0.9554, 0.6506], ["O", 0.4188, 0.3332, 0.5849], ["Nb", 0.1955, 0.6171, 0.9109], ["O", 0.4901, 0.0041, 0.4583], ["O", 0.707, 0.4392, 0.7004], ["O", 0.504, 0.1141, 0.7918], ["O", 0.5644, 0.2485, 0.9621], ["O", 0.8386, 0.6615, 0.5596], ["Ta", 0.0446, 0.3265, 0.5076], ["O", 0.6688, 0.7083, 0.8101], ["O", 0.2277, 0.5517, 0.9625], ["Ta", 0.3371, 0.4688, 0.5443], ["Ta", 0.2216, 0.2297, 0.7987], ["Nb", 0.7045, 0.5727, 0.8563], ["Ta", 0.8405, 0.5123, 0.5825], ["O", 0.4266, 0.9289, 0.65], ["Nb", 0.5869, 0.1017, 0.9315], ["O", 0.2004, 0.5299, 0.671], ["Ta", 0.3822, 0.8954, 0.9272], ["O", 0.1317, 0.714, 0.5746], ["O", 0.7387, 0.5462, 0.6294], ["O", 0.3138, 0.745, 0.9112], ["O", 0.1057, 0.155, 0.529], ["O", 0.0847, 0.749, 0.8911], ["O", 0.0473, 0.2748, 0.7892], ["O", 0.4436, 0.0829, 0.7018], ["O", 0.4867, 0.8966, 0.817], ["Nb", 0.8128, 0.0496, 0.6204], ["O", 0.5347, 0.9475, 0.8956], ["Ta", 0.477, 0.1771, 0.4694], ["O", 0.6344, 0.7653, 0.6694], ["O", 0.2456, 0.9478, 0.9586], ["O", 0.9623, 0.7296, 0.7066], ["Ta", 0.4515, 0.0449, 0.8495], ["O", 0.6001, 0.6083, 0.736], ["O", 0.9705, 0.8592, 0.8105], ["Nb", 0.2472, 0.0414, 0.5443], ["O", 0.2582, 0.4044, 0.8035], ["O", 0.1182, 0.1345, 0.9839], ["Nb", 0.9528, 0.0392, 0.5131], ["O", 0.4125, 0.6546, 0.797], ["O", 0.8543, 0.6758, 0.857], ["O", 0.3092, 0.2485, 0.6585], ["O", 0.4699, 0.3795, 0.7502], ["O", 0.2203, 0.3654, 0.5197], ["O", 0.6027, 0.6267, 0.8907], ["O", 0.6046, 0.1882, 0.4289], ["O", 0.8746, 0.0669, 0.5696], ["Ta", 0.7169, 0.2574, 0.6874], ["O", 0.3753, 0.3796, 0.9871], ["Ta", 0.1414, 0.6114, 0.6186], ["O", 0.071, 0.5765, 0.8139], ["O", 0.809, 0.4639, 0.8907], ["O", 0.1383, 0.1338, 0.4265], ["Nb", 0.6341, 0.5934, 0.6737], ["Nb", 0.2538, 0.5755, 0.8085], ["O", 0.8098, 0.7763, 0.4467], ["O", 0.5582, 0.2938, 0.6593], ["O", 0.3406, 0.2612, 0.4454], ["O", 0.6646, 0.9724, 0.6259], ["Nb", 0.3115, 0.0666, 0.6567], ["O", 0.8091, 0.4304, 0.7785], ["O", 0.6264, 0.6389, 0.4172], ["O", 0.7303, 0.4233, 0.5507], ["Nb", 0.4142, 0.3714, 0.6374], ["O", 0.9954, 0.9665, 0.7378], ["Ta", 0.5358, 0.7675, 0.7839], ["O", 0.2747, 0.6142, 0.5218], ["Nb", 0.1259, 0.6274, 0.7104], ["Nb", 0.0285, 0.8802, 0.6914], ["O", 0.2385, 0.591, 0.7493], ["Ta", 0.1811, 0.7653, 0.5178], ["O", 0.8698, 0.8556, 0.983], ["O", 0.7494, 0.3628, 0.4556], ["O", 0.9758, 0.9931, 0.4582], ["O", 0.8012, 0.215, 0.6378], ["O", 0.3675, 0.8482, 0.4135], ["O", 0.5558, 0.1627, 0.8771], ["O", 0.1897, 0.7722, 0.8121], ["O", 0.2806, 0.557, 0.8661], ["O", 0.329, 0.184, 0.8393], ["O", 0.459, 0.0402, 0.9601], ["O", 0.1765, 0.0493, 0.7947], ["Ta", 0.6434, 0.442, 0.4965], ["O", 0.2746, 0.0716, 0.5995], ["O", 0.5181, 0.4651, 0.4538], ["O", 0.0923, 0.9344, 0.5297], ["O", 0.3172, 0.9795, 0.8772], ["O", 0.7281, 0.5952, 0.4936], ["O", 0.973, 0.6367, 0.9603], ["O", 0.9942, 0.528, 0.6171], ["O", 0.6755, 0.0815, 0.6953], ["O", 0.4856, 0.5353, 0.6562], ["O", 0.8359, 0.899, 0.5178], ["Ta", 0.5729, 0.9371, 0.6809], ["O", 0.972, 0.415, 0.5476], ["O", 0.8811, 0.2645, 0.7143], ["O", 0.5494, 0.8665, 0.7339], ["O", 0.0169, 0.4952, 0.7274], ["O", 0.2846, 0.5158, 0.5988], ["O", 0.9848, 0.3246, 0.9561], ["O", 0.5689, 0.2689, 0.5052], ["O", 0.7303, 0.0315, 0.955], ["O", 0.0585, 0.5082, 0.8982], ["O", 0.9159, 0.2057, 0.4969], ["Nb", 0.6245, 0.4486, 0.7613], ["O", 0.3055, 0.879, 0.5385], ["Ta", 0.9222, 0.476, 0.9342], ["Ta", 0.1139, 0.8988, 0.7803], ["Ta", 0.0106, 0.7165, 0.8419], ["O", 0.0112, 0.7076, 0.5007], ["O", 0.6538, 0.2617, 0.7456], ["O", 0.4749, 0.798, 0.9649], ["O", 0.1402, 0.6226, 0.4224], ["Nb", 0.4829, 0.1961, 0.7458], ["O", 0.0316, 0.4274, 0.4603], ["Nb", 0.9443, 0.3655, 0.7543], ["O", 0.498, 0.4965, 0.5302], ["O", 0.1735, 0.0024, 0.6771], ["O", 0.623, 0.6255, 0.9913], ["O", 0.7901, 0.4663, 0.9717], ["O", 0.1676, 0.8118, 0.7314]]}, "definitions": "The barrier for holes is the channel's valence edge less the insulator's, and that for electrons is the insulator's conduction edge less the channel's. By our own rule, the glass's valence edge passes over one filled level for every 20 anions, which in oxides usually puts it 0.2 to 0.7 eV under the highest, and with nitrogen can put it further. Its conduction edge passes over up to as many empty levels that are spread over fewer than ten atoms.", "run_times": ["r²SCAN and HSE06 on the channel's crystal in our DFT code (8 atoms): 26 s on 16 vCPUs (Intel Xeon).", "melt, quench and vibrations of the glass with PET-MAD, 6 runs (98 atoms): 1,525 to 1,622 s each on 4 vCPUs (AMD EPYC).", "r²SCAN relaxation of the glass in our DFT code, 6 runs (98 atoms): 204 to 607 s each on 16 vCPUs (AMD EPYC, Intel Xeon).", "levels of the glass in our DFT code, once with HSE06 and twice with dielectric-dependent PBE0, 6 runs (98 atoms): 235 to 574 s each on 16 vCPUs (AMD EPYC, Intel Xeon).", "melt and quench of the insulator on the channel with PET-MAD, 10 runs (216 atoms): 1,036 to 6,922 s each on 16 vCPUs (AMD EPYC).", "r²SCAN relaxation of the stack in our DFT code, 10 runs (216 atoms): 163 to 424 s each on 16 vCPUs (AMD EPYC, Intel Xeon)."]}